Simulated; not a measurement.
{"formula": "K2Fe(AsO4)2", "space_group": "P-3", "property": "magnetocrystalline anisotropy and orbital moments", "method": {"name": "r²SCAN with spin–orbit coupling, in the projected form, by second variation", "program": "dft", "known_error": "Our tests hardly cover such a crystal, and so don't give its error. r²SCAN has no unique form for spins that can tilt. On 60 random magnets with small cells, in the DFT code but with older PAW data and coarser k-meshes, the spin–orbit part in its multicollinear form, which we trust less, differed from the projected form's by a median of 21%, and had the other sign for 6. In the projected form, second variation came within 10% of self-consistent runs for 56 of the 58 of those that had both."}, "notes": ["These values belong to the calculated collinear order, which may well not be the real one, and another order would have others.", "None of the insulators with first-row d³ or high-spin d⁵ ions that we set against measurement had a measured anisotropy over 0.3 meV per magnetic atom. Where the calculated one was larger, PBE and r²SCAN have differed by as much as a factor of two or three.", "The anisotropy is for 0 K, and includes the dipolar energy. We haven't tested the orbital moments against measurements.", "An element's sites are numbered as they come in the structure.", "The remaining notes are on the crystal's structure and ground state.", "In our tests on oxides, the gap in r²SCAN with a U missed measured ones by 0.5 eV on average, and was about as often too wide as too narrow.", "r²SCAN+U can choose the wrong magnetic order, or give one to a crystal that really has none."], "caution": "Some of these results are doubtful; see the notes after them.", "values": {"anisotropy_constant_MJ_per_m3": 0.71, "anisotropy_energy_meV_per_magnetic_atom": 0.89, "easy_axis": "[1 0.75 0.35]", "hard_axis": "[1 0.56 −0.65]", "direction_is_clear_of_the_known_error": null, "orbital_moments_μB": {"spins along [1 0.75 0.35]": {"Fe": -0.001}, "spins along [−0.29 1 −0.07]": {"Fe": 0.015}}}, "structure": {"cell": {"a": 5.046, "c": 9.201}, "sites": [["K", "2d", "1/3", "2/3", 0.3562], ["Fe", "1a", 0, 0, 0], ["As", "2d", "1/3", "2/3", 0.8245], ["O", "2d", "1/3", "2/3", 0.6431], ["O", "6g", 0.0294, 0.3264, 0.8767]], "relaxed_in": "r²SCAN+U (U = 2.5 eV on Fe)", "starting_structure": "a calculated one, made by putting other elements into a structure from the Materials Project or the Crystallography Open Database and relaxing it with the learned potential PET-OMat"}, "ground_state": {"method": "r²SCAN+U", "program": "dft", "energy_above_hull_meV_per_atom": 83, "magnetic_order": "antiferromagnetic"}, "notes_on_the_results": {"notes": ["In the calculated order, spins are opposed in 2/3 of the Fe–Fe pairs at 5.05 Å. The real crystal's pattern can be another.", "These values may be far off, even in sign, since it is an insulator whose Fe has 4 of one spin's d orbitals, and none of the other's, over 80% full.", "Spin–orbit coupling is added to the collinear state by second variation. In r²SCAN the spin moments within atomic spheres are Fe ±3.24; O2 ±0.10 and ±0.03 μB. This calculation leaves out the U, so its moments and gap differ from the ground state's. Without spin–orbit coupling, and on a rough k-mesh, the gap is about 0.7 eV.", "The easiest direction comes out as [1 0.75 0.35]. Spins along [−0.29 1 −0.07] cost 0.89 meV per magnetic atom more, and along [1 0.56 −0.65], the hardest, 0.97. The barrier between the first two is K = 0.71 MJ/m³. The order has less symmetry than the crystal, and this is for the domain whose spins are reversed by the shortest step along [110] and kept by that along b.", "In meV per magnetic atom, the energy along [−0.29 1 −0.07] less that along [1 0.75 0.35] is made of +0.90 from spin–orbit coupling in second variation and −0.01 from the dipolar fields between the atoms (without a sample's shape). Half the change in each element's spin–orbit energy is K +0.00, Fe +0.97, As +0.01, O −0.06. That splits what two elements cause together equally between them, and would add up to the first part if second order were exact.", "Orbital moments are means over a site's atoms, projected on orthogonalised (Löwdin) atomic orbitals, in second variation, and positive where parallel to the atom's spin.", "The dipolar part is summed over the spin density of the run without spin–orbit coupling. It leaves out each atom's field on itself, taking an atom to be all the points that lie nearest to it. With touching spheres as the atoms, it would be +0.00 meV per magnetic atom, in place of −0.01.", "In its projected form, r²SCAN sees the spin density only along the direction that is being tested, so a tilt of the spins away from that direction has no exchange field.", "The finest k-mesh has 384 points, with a smearing of 0.05 eV. The directions are compared by their free energies at that smearing. The PAW data and the cutoff, of 594 eV, are the defaults of the DFT code.", "The remaining notes are on the crystal's structure and ground state.", "A distortion to a lower symmetry strains the crystal by up to 2.5% and shifts atoms by up to 0.09 Å, which is averaged out in the structure that is given."]}, "run_times": {"this_property": ["r²SCAN single point (26 atoms, 48 k-points, spin-polarised): 41 s on 8 vCPUs (Intel Xeon).", "NumPy and SciPy, dipolar sum over the spin density: 20 s on 8 vCPUs (Intel Xeon).", "r²SCAN single point with force-theorem magnetic anisotropy, continued from the converged state, 2 runs (26 atoms, 48 k-points, spin-polarised): 2.9 min and 12 min (384-point k-mesh for the non-self-consistent bands) on 8 vCPUs (Intel Xeon).", "Together these used 2.1 vCPU-hours."]}}